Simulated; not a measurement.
{"formula": "Bi2NiTiO6", "space_group": "R3", "property": "Bader charges", "method": {"name": "r²SCAN+U (U = 2.4 eV on Ni and 1.4 eV on Ti), with Bader's analysis of the density", "program": "our DFT code", "known_error": "In our tests on over 100 crystals, our DFT code's and VASP's mean charges of an element differed by 0.01 e in the median, and by about 0.3 e at most, in perchlorates, where our DFT code's match a calculation with all the electrons."}, "notes": ["A Bader charge is not an oxidation state: in a salt it's usually smaller, and in an alloy it also counts how the atoms share the space.", "Our own script averages the atoms' charges, and gives any maximum of the density on a bond between two like atoms of a non-metal or metalloid to those atoms.", "The values leave out spin–orbit coupling.", "The remaining notes are on the crystal's structure and ground state.", "In our tests on oxides of divalent Mn or Ni, the gap in r²SCAN with a U was mostly too narrow, by up to 1.8 eV.", "With spin–orbit coupling a gap in r²SCAN+U is usually too narrow, so it needn't be nearer the real one than the gap without.", "r²SCAN+U can choose the wrong magnetic order, or give one to a crystal that really has none."], "structure": {"cell": {"a": 5.577, "c": 13.894}, "sites": [["Bi", "3a", 0, 0, 0], ["Bi", "3a", 0, 0, 0.4938], ["Ni", "3a", 0, 0, 0.716], ["Ti", "3a", 0, 0, 0.2193], ["O", "9b", 0.1025, 0.3621, 0.7847], ["O", "9b", 0.1065, 0.768, 0.2828]], "relaxed_in": "r²SCAN+U (U = 2.4 eV on Ni and 1.4 eV on Ti)", "starting_structure": "a calculated one from the Alexandria database"}, "values": {"mean_charges_e": {"Bi": 1.96, "Ni": 1.35, "Ti": 2.34, "O": -1.27}, "mean_basin_volumes_Å3": {"Bi": 17.6, "Ni": 8.8, "Ti": 6.9, "O": 12.3}}, "ground_state": {"method": "r²SCAN+U", "program": "our DFT code", "energy_above_hull_meV_per_atom": 27, "magnetic_order": "antiferromagnetic"}, "run_times": {"this_property": ["Our DFT code, r²SCAN+U single point with Bader charges (20 atoms, 196 k-points, spin-polarised): 46 s on 16 vCPUs (AMD EPYC)."]}}